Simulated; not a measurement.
{"formula": "CaAuZn2Al", "space_group": "Imm2", "property": "orbital make-up of the electronic states", "method": {"name": "r²SCAN, with Löwdin's projections of the states", "program": "our DFT code", "known_error": "In our tests on 61 crystals, our DFT code and VASP agreed within 0.05 eV on a centre and 1 point on a share nine times in ten, but another choice of orbitals often changes a share by 10 to 60% of itself, and typically moves a centre by 0.1 eV, or by 0.3 for an early metal's d and 0.7 for a metal's p."}, "notes": ["Our DFT code projects the states on free atoms' orbitals, made orthogonal by Löwdin's method, and our own script averages over energy, so counts and shares are approximate.", "A shell's centre is the mean energy of the middle 80% of its filled states, over all its element's atoms, and its marks are the means around their 10% and 90% points. Its count includes its share of the bonds, so a formally empty shell has one too.", "In our tests against measurement (in arXiv:1505.05245 and arXiv:2007.11150), r²SCAN put the d states of Zn and Cd 1.6 to 3.2 eV too high.", "Energies are from the Fermi level, and states are counted down to −12 eV, or −17 for Zn 3d and Al 3p. A shell may have gaps between its marks, so its centre is a mean and needn't be a level. Weight in a distant band can pull a mark far out, and the centre too.", "Densities of states are of both spins, and are converged to about 5%, except beside narrow peaks and in dips. Those at the Fermi level are averaged over about 0.1 eV, so beside a steep edge they take in its tail.", "The empty d shell of Ca is projected on for the shares, and not for the counts.", "The d shell of Ca is wide enough to take in part of the neighbours' states, so its weight at the Fermi level can be too high.", "These states are calculated without spin–orbit coupling, which would split Au 5d."], "caution": "Some of these results are doubtful; see the notes after them.", "values": {"filled_shells": {"Au 5d": {"electrons_per_atom": 9.7, "centre_eV": -5.2, "lower_mark_eV": -6.4, "upper_mark_eV": -4.2}, "Zn 3d": {"electrons_per_atom": 10.0, "centre_eV": -7.52, "lower_mark_eV": -7.9, "upper_mark_eV": -6.9}, "Al 3p": {"electrons_per_atom": 3.1, "centre_eV": -3.01, "lower_mark_eV": -7.1, "upper_mark_eV": -0.4}}, "states_at_the_fermi_level_per_eV_per_atom": 0.45, "mean_states_per_eV_per_atom_in_ranges_from_the_fermi_level": {"−1.5 to 0 eV": 0.38, "−0.3 to 0 eV": 0.47, "0 to 0.3 eV": 0.43, "0 to 1.5 eV": 0.36}, "shares_at_the_fermi_level_percent": {"Al 3p": 30, "Ca 3d": 24, "Au 5d": 4, "Zn 3d": 1, "the rest": 41}, "states_at_the_fermi_level_per_eV_per_atom_of_its_element": {"Ca 3d": 0.53, "Au 5d": 0.09, "Zn 3d": 0.011, "Al 3p": 0.69}}, "structure": {"cell": {"a": 4.111, "b": 4.186, "c": 11.274}, "sites": [["Ca", "2a", 0, 0, 0], ["Au", "2a", 0, 0, 0.3868], ["Zn", "2a", 0, 0, 0.6135], ["Zn", "2b", 0, 0.5, 0.2436], ["Al", "2b", 0, 0.5, 0.7487]], "relaxed_in": "r²SCAN", "starting_structure": "a calculated one from the Alexandria database"}, "ground_state": {"method": "r²SCAN", "program": "our DFT code", "energy_above_hull_meV_per_atom": 48, "magnetic_order": "none"}, "notes_on_the_results": {"notes": ["Within 1.5 eV of the Fermi level the density of states, per eV and atom and averaged over about 0.1 eV, is highest (0.50) at −0.35 eV. Within 1.5 eV of the Fermi level it is lowest (0.27) at the upper end of that range.", "The rest of the states lies in shells that aren't named, such as most elements' outer s, or in no orbital, as between the atoms. At the Fermi level it is so large that the named shells are a poor description. Most metals' empty p shells aren't projected on, so their neighbours' counts and shares take in part of that weight."]}, "run_times": {"this_property": ["Our DFT code, r²SCAN single point with density of states, 2 runs (5 atoms, 9×9×9 k-mesh, 17×17×17 k-mesh for the density of states): 28 to 32 s each on 16 vCPUs (AMD EPYC).", "Of these, the runs added for the analysis of the shells (methods run: r²SCAN) used 7.5 vCPU-minutes.", "Of these, the runs added for the analysis of the Fermi level (methods run: r²SCAN) used 8.5 vCPU-minutes.", "A calculation may also rest on runs that weren't added for it."]}}